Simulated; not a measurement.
{"formula": "Ba2CdCl6", "space_group": "P2_1/c", "property": "electric field gradients and quadrupole couplings", "method": {"name": "r²SCAN+rVV10", "program": "dft", "known_error": "In our tests on 74 crystals, 83 quadrupole couplings of various elements lay typically 10% from the measured ones, and within 25% four times in five, though small ones can be far off."}, "notes": ["The gradients are for atoms at rest. Vzz is the tensor's principal value of largest size. A coupling is the size of eQVzz/h, for the isotope's tabulated quadrupole moment Q (Stone, IAEA, INDC(NDS)-0833, 2021). A site's number counts its element's sites in the structure's order.", "The remaining notes are on the crystal's structure and ground state.", "The gap of a halide in r²SCAN+rVV10 is typically 25 to 35% too narrow, by our tests."], "caution": "Some of these results are doubtful; see the notes after them.", "structure": {"cell": {"a": 6.513, "b": 8.124, "c": 11.405, "beta": 122.7}, "sites": [["Ba", "4e", 0.2893, 0.1084, 0.7399], ["Cd", "2a", 0, 0, 0], ["Cl", "4e", 0.1663, 0.0251, 0.2613], ["Cl", "4e", 0.2057, 0.7014, 0.0525], ["Cl", "4e", 0.3869, 0.1639, 0.0493]], "relaxed_in": "r²SCAN+rVV10", "starting_structure": "a calculated one from the Alexandria database"}, "values": {"sites": {"Ba": {"Vzz_1e21_V_per_m2": 4.07, "asymmetry": 0.77, "isotope": "137Ba", "quadrupole_coupling_size_MHz": 23.2, "highest_NQR_line_MHz": 12.7}, "Cd": {"Vzz_1e21_V_per_m2": 4.94, "asymmetry": 0.82}, "Cl1": {"Vzz_1e21_V_per_m2": 5.09, "asymmetry": 0.49, "Vzz_axis": "towards a neighbouring Cd", "isotope": "35Cl", "quadrupole_coupling_size_MHz": 10.1, "highest_NQR_line_MHz": 5.23}, "Cl2": {"Vzz_1e21_V_per_m2": -6.03, "asymmetry": 0.91, "Vzz_axis": "at 76° to its shortest bond (to Cd)", "isotope": "35Cl", "quadrupole_coupling_size_MHz": 11.9, "highest_NQR_line_MHz": 6.72}, "Cl3": {"Vzz_1e21_V_per_m2": 4.08, "asymmetry": 0.58, "Vzz_axis": "towards a neighbouring Cd", "isotope": "35Cl", "quadrupole_coupling_size_MHz": 8.06, "highest_NQR_line_MHz": 4.25}}}, "ground_state": {"method": "r²SCAN+rVV10", "program": "dft", "energy_above_hull_meV_per_atom": 12, "magnetic_order": "none"}, "notes_on_the_results": {"notes": ["By Löwdin's projections, Cl1's p orbital along the axis of Vzz holds 1.82 electrons, and the two across it 1.86 each on average; Cl2's p orbital along the axis of Vzz holds 1.91 electrons, and the two across it 1.83 each on average; Cl3's p orbital along the axis of Vzz holds 1.83 electrons, and the two across it 1.85 each on average. These counts move charge from anions to cations, so they compare only between sites with like neighbours, and to about 0.03 electron. In our tests an imbalance of under 0.2 electron followed the gradient poorly.", "Where the asymmetry is near 1, Vzz's sign and axis say little."]}, "run_times": {"this_property": ["r²SCAN+rVV10 single point with electric field gradients (18 atoms, 72 k-points): 9 s on 16 vCPUs (AMD EPYC).", "r²SCAN+rVV10 single point (18 atoms, 72 k-points): 27 s on 16 vCPUs (Intel Xeon).", "Together these used 9.6 vCPU-minutes."]}}